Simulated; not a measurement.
{"formula": "K2BeF4", "space_group": "Pnma", "property": "electronic permittivity and Born charges", "method": {"name": "HSE06 perturbation theory, with the ions held, on the structure from r²SCAN", "program": "dft", "known_error": "In our tests of HSE06 on 19 crystals without moments, the electronic permittivity was typically 2% from the measured one, and at worst 35% too low."}, "notes": ["The indices and the reflectance, at normal incidence, hold well below the gap and above the vibrations, and the polarisability is by Clausius and Mossotti's relation. A single permittivity is a mean over directions, and the single index and the reflectance follow from the mean electronic permittivity. The principal indices are listed lowest first, and the birefringence is their spread.", "Tensors have x along a and y in the plane of a and b, and a Born tensor is that of the atom at its site's listed position, with a row for each direction of the field. An element's sites are numbered in the structure's order.", "The structure's stability wasn't tested in HSE06.", "The remaining notes are on the crystal's structure and ground state.", "The gap of a halide in r²SCAN is typically 25 to 35% too narrow, by our tests."], "caution": "The crystal's structure or ground state is in some doubt; see the notes after the results.", "structure": {"cell": {"a": 7.286, "b": 5.614, "c": 9.802}, "sites": [["K", "4c", 0.0143, 0.25, 0.1906], ["K", "4c", 0.3424, 0.25, 0.9075], ["Be", "4c", 0.2656, 0.25, 0.5799], ["F", "4c", 0.1919, 0.25, 0.4307], ["F", "4c", 0.4772, 0.25, 0.5856], ["F", "8d", 0.1893, 0.0252, 0.6517]], "relaxed_in": "r²SCAN", "starting_structure": "a measured one from the Crystallography Open Database"}, "values": {"electronic_permittivity": 1.89, "refractive_index": 1.37, "principal_refractive_indices": [1.372, 1.373, 1.378], "birefringence": 0.006, "reflectance_below_the_gap": 0.025, "electronic_polarisability_Å3_per_formula_unit": 5.47, "electronic_permittivity_tensor": [[1.9, 0, 0], [0, 1.88, 0], [0, 0, 1.89]], "born_charges_e": [{"site": "K1", "mean": 1.17, "tensor": [[1.2, 0, 0], [0, 1.14, 0], [-0.01, 0, 1.18]]}, {"site": "K2", "mean": 1.18, "tensor": [[1.21, 0, 0.01], [0, 1.17, 0], [0.01, 0, 1.15]]}, {"site": "Be", "mean": 1.72, "tensor": [[1.74, 0, 0.01], [0, 1.72, 0], [0.01, 0, 1.7]]}, {"site": "F1", "mean": -1.02, "tensor": [[-0.93, 0, -0.12], [0, -0.89, 0], [-0.12, 0, -1.25]]}, {"site": "F2", "mean": -1.01, "tensor": [[-1.31, 0, 0.01], [0, -0.85, 0], [0.01, 0, -0.88]]}, {"site": "F3", "mean": -1.02, "tensor": [[-0.95, -0.1, 0.06], [-0.11, -1.15, 0.17], [0.06, 0.17, -0.96]]}]}, "ground_state": {"method": "r²SCAN", "program": "dft", "energy_above_hull_meV_per_atom": 0, "magnetic_order": "none"}, "notes_on_the_results": {"notes": ["The remaining notes are on the crystal's structure and ground state.", "Learned potentials relaxed some other structures of this formula and put them higher, and DFT didn't calculate them, so one may still be lower."]}, "run_times": {"this_property": ["HSE06 single point (28 atoms, 8 k-points): 9 s on 16 vCPUs (AMD EPYC).", "HSE06 DFPT permittivity and Born charges with their ground state (28 atoms, 8 k-points, further k-points of its own for the field's response): 35 s on 16 vCPUs (AMD EPYC).", "Together these used 12 vCPU-minutes."]}}